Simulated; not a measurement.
{"formula": "FeNbO4", "space_group": "I-4m2", "property": "magnetic ground state among collinear orders", "method": {"name": "r²SCAN+U (U = 2.5 eV on Fe)", "program": "dft", "known_error": "On oxides and halides with a U in our tests, it told rightly whether a magnet has a net moment or is an antiferromagnet in 158 of 184, missed measured ordered moments by 0.3 μB on average, and gave an order to 10 of 11 that really have none. Its competing phases and elements may have used any of our builds. Put on one zero, their energies agreed within 0.13 meV per atom in nine of ten, but about one magnetic run in fifty ended in another state."}, "notes": ["The moments are spins alone, and a site's is that within a sphere whose radius is about 0.4 of its atom's shortest bond.", "A label such as O1 counts that element's sites, in the structure's order.", "In our tests on oxides, the gap in r²SCAN with a U missed measured ones by 0.5 eV on average, and was about as often too wide as too narrow."], "caution": "Some of these results are doubtful; see the notes after them.", "values": {"magnetic_order": "antiferromagnetic", "kind_of_order_is_decided_in_this_method": true, "net_moment_μB_per_formula_unit": 0.0, "site_moments_μB": {"Fe": [3.96, -3.96], "O1": [0.07, -0.07]}, "list_of_orders": [{"order": "the ground state's order (spins opposed in all of the Fe–Fe pairs at 3.87 Å and half at 5.69 Å)", "energy_meV_per_magnetic_atom": -175}, {"order": "spins opposed in half of the Fe–Fe pairs at 3.87 Å and half at 5.69 Å", "energy_meV_per_magnetic_atom": -91}, {"order": "spins opposed in none of the Fe–Fe pairs at 3.87 Å and all at 5.69 Å", "energy_meV_per_magnetic_atom": -1.3}, {"order": "parallel spins", "energy_meV_per_magnetic_atom": 0}]}, "structure": {"cell": {"a": 3.867, "c": 9.918}, "sites": [["Fe", "2a", 0, 0, 0], ["Nb", "2c", 0, 0.5, 0.25], ["O", "4e", 0, 0, 0.2121], ["O", "4f", 0, 0.5, 0.0494]], "relaxed_in": "r²SCAN+U (U = 2.5 eV on Fe)", "starting_structure": "a calculated one from the Materials Project"}, "ground_state": {"method": "r²SCAN+U", "program": "dft", "energy_above_hull_meV_per_atom": 43}, "notes_on_the_results": {"notes": ["By their coarse meshes of k-points, the list's energies can be several meV off.", "The crystal lies 43 meV per atom above another structure of this formula, a measured one (COD 2002235) in space group P2/c.", "Spins are opposed in all of the Fe–Fe pairs at 3.87 Å and in none at 5.47 Å. The spins form alternating (110) layers, 2.7 Å apart. The pairs that O bridges at over 140° are Fe–O–Fe at 3.87 Å (152°), all opposed.", "This is the lowest state found from five collinear starts. The list's distances and energies, per Fe, are from rougher runs with fewer k-points, on the structure relaxed from parallel spins. With the two compared states relaxed and with the full k-points, this state lies 179 meV per Fe below parallel spins. The list leaves out the state without moments, which lies at +2980."]}}